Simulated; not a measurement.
{"formula": "C20H13I", "space_group": "R-3", "property": "band gap", "method": {"name": "HSE06, without phonons or spin–orbit coupling, but for the values that name the coupling", "program": "dft", "known_error": ""}, "notes": ["The change that spin–orbit coupling makes to the gap is from HSE06 made self-consistent with it.", "Coordinates of k are in the reciprocal axes of the conventional cell."], "values": {"band_gap_eV": 3.96, "gap_type": "direct", "valence_top_at": "zone-boundary point k = (0, 0.5, 1)", "conduction_bottom_at": "zone-boundary point k = (0, 0.5, 1)", "least_direct_gap_eV": 3.96, "band_gap_with_spin_orbit_eV": 3.97, "least_direct_gap_with_spin_orbit_eV": 3.97}, "structure": {"cell": {"a": 11.664, "c": 17.554}, "sites": [["C", "6c", 0, 0, 0.1291], ["C", "6c", 0, 0, 0.2761], ["C", "18f", 0.0017, 0.1205, 0.1628], ["C", "18f", 0.0031, 0.1226, 0.2426], ["C", "18f", 0.0029, 0.2228, 0.1221], ["C", "18f", 0.0012, 0.3455, 0.9067], ["C", "18f", 0.0077, 0.3294, 0.1609], ["C", "18f", 0.0083, 0.2286, 0.2812], ["H", "6c", 0, 0, 0.067], ["H", "18f", 0.0002, 0.2193, 0.0602], ["H", "18f", 0.0088, 0.4102, 0.1299], ["H", "18f", 0.0113, 0.2313, 0.3429], ["H", "18f", 0.0162, 0.4159, 0.27], ["I", "6c", 0, 0, 0.3992]], "relaxed_in": "r²SCAN+rVV10", "starting_structure": "a measured one from the Crystallography Open Database"}, "ground_state": {"method": "r²SCAN+rVV10", "program": "dft", "energy_above_hull_meV_per_atom": 177, "band_gap_eV": 3.26, "band_gap_with_spin_orbit_eV": 3.27, "magnetic_order": "none"}, "notes_on_the_results": {"notes": ["The conduction bands are as low at a point near k = (0.26, 0.25, 0.01), to within 0.01 eV."]}, "run_times": {"this_property": ["HSE06 single point with band energies (68 atoms, 3×3×3 k-mesh, bands at 4 k-points): 57 s on 32 vCPUs (Intel Xeon).", "HSE06 single point with band energies (68 atoms, 9 k-points, bands at 2 k-points): 44 s on 16 vCPUs (Intel Xeon).", "HSE06+SOC single point with band energies (68 atoms, 9 k-points, bands at 2 k-points): 3.4 min on 32 vCPUs (Intel Xeon).", "Together these used 2.5 vCPU-hours."]}}